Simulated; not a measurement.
{"formula": "Ni2Pt", "space_group": "Pnma", "property": "relaxed structure and formation energy", "method": {"name": "r²SCAN", "program": "dft", "known_error": "On magnetic metals in our tests, it missed measured formation enthalpies by 0.08 eV per atom and volumes by 2% on average. Its competing phases and elements may have used any of our builds. Put on one zero, their energies agreed within 0.13 meV per atom in nine of ten, but about one magnetic run in fifty ended in another state."}, "notes": ["A learned potential took the relaxation's first steps, and DFT finished it. No distortion of lower symmetry was looked for, except any that an order of spins or orbitals brings, so the crystal may be unstable against one.", "The values with spin–orbit coupling rest on a further run, with no atom moved and the spins started along c. All the others leave it out.", "The hull is built from a list of measured and predicted phases of these elements, in the same method. Most of those were relaxed by a learned potential and then loosely by DFT, which in a few left the potential's cell as it was.", "In our tests the cohesive energies of 22 transition metals missed by 0.4 eV per atom on average, and a compound carries its elements' errors in proportion.", "The states at the Fermi level are averaged over about 0.1 eV.", "A label such as Ni1 counts that element's sites, in the structure's order.", "The formation energy is relative to ferromagnetic fcc Ni and fcc Pt.", "r²SCAN can give a metal moments that are too large, or that the real one lacks, and can choose the wrong order."], "structure": {"cell": {"a": 5.169, "b": 3.699, "c": 7.735}, "sites": [["Ni", "4c", 0.1139, 0.25, 0.2473], ["Ni", "4c", 0.1267, 0.25, 0.9173], ["Pt", "4c", 0.1376, 0.25, 0.5893]], "relaxed_in": "r²SCAN", "before_relaxation": {"source": "a calculated one from the Alexandria database", "space_group": "Pnma", "cell": {"a": 5.232, "b": 3.722, "c": 7.801}, "sites": [["Ni", "4c", 0.1168, 0.25, 0.2488], ["Ni", "4c", 0.1254, 0.25, 0.9187], ["Pt", "4c", 0.1359, 0.25, 0.5893]]}}, "values": {"formation_energy_eV_per_atom": -0.098, "energy_above_hull_meV_per_atom": 6, "cohesive_energy_eV_per_atom": 5.09, "band_gap_eV": 0.0, "states_at_fermi_level_per_eV_per_atom": 1.12, "unenhanced_sommerfeld_coefficient_mJ_per_K2_per_mol_of_atoms": 2.65, "density_g_per_cm3": 14.03, "volume_Å3_per_atom": 12.33, "magnetic_order": "ferromagnetic", "kind_of_order_is_decided_in_this_method": true, "net_moment_μB_per_formula_unit": 2.07, "formation_energy_with_spin_orbit_eV_per_atom": -0.093, "band_gap_with_spin_orbit_eV": 0.0, "states_at_fermi_level_with_spin_orbit_per_eV_per_atom": 1.15, "dimensions_of_bonding": 3, "is_polar": false, "nearest_neighbours_Å": {"Ni–Pt": 2.53, "Ni–Ni": 2.55}, "neighbours": {"Ni1": "7 Ni at 2.55 to 2.64 Å and 5 Pt (2 at 2.56, 2 at 2.59 and 1 at 2.65 Å) [cuboctahedron]", "Ni2": "5 Pt at 2.53 to 2.64 Å and 7 Ni at 2.55 to 2.64 Å [cuboctahedron]", "Pt": "10 Ni at 2.53 to 2.65 Å and 2 Pt at 2.71 Å [cuboctahedron]"}, "lowest_mixture_of_other_formulas": [{"formula": "Ni3Pt", "space_group": "Pm-3m", "share_of_atoms": 0.667, "formation_energy_eV_per_atom": -0.09, "structure_is_from": "the Materials Project"}, {"formula": "NiPt", "space_group": "P4/mmm", "share_of_atoms": 0.333, "formation_energy_eV_per_atom": -0.132, "structure_is_from": "the Materials Project"}], "energy_above_that_mixture_meV_per_atom": 6}, "notes_on_the_results": {"notes": ["Another structure of this formula, one from Alexandria in space group Cmcm, lies 1 meV per atom above the crystal, which counts as a tie, and has nearly the same volume."]}, "run_times": {"relaxation_and_ground_state": ["The learned potential PET-OMat, first guess at the structure, which DFT may not use (12 atoms): 9 s on 4 vCPUs (AMD EPYC).", "r²SCAN single point, 16 runs (12 atoms): from 13 s (210 k-points, light settings) to 58 s (210 k-points, spin-polarised, light settings) on 4 vCPUs (AMD EPYC), summing to 9.9 min.", "r²SCAN single point, 24 runs (spin-polarised): from 9 s (12 atoms, 210 k-points, light settings) to 78 s (24 atoms, 320 k-points) on 16 vCPUs (AMD EPYC), summing to 12 min.", "r²SCAN relaxation, 6 runs (spin-polarised): from 21 s (12 atoms, 240 k-points, 5 steps) to 1.9 min (24 atoms, 300 k-points, 6 steps) on 16 vCPUs (AMD EPYC), summing to 5.0 min.", "r²SCAN single point with band energies (12 atoms, 600 k-points, bands at 250 k-points, spin-polarised): 49 s on 16 vCPUs (AMD EPYC).", "r²SCAN single point with density of states (12 atoms, 128 k-points, 1,024-point k-mesh for the density of states, spin-polarised): 25 s on 16 vCPUs (AMD EPYC).", "r²SCAN+SOC single point with density of states (12 atoms, 128 k-points, 1,024-point k-mesh for the density of states): 80 s on 16 vCPUs (AMD EPYC).", "Together these used 5.8 vCPU-hours."]}}